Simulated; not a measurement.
{"material": "a (001) superlattice of anatase TiO₂ and GeO₂, with 5 and 1 planes of cations in turn, stress-free", "wanted": "its permittivity, soft modes and gap, as a capacitor's dielectric", "series": ["a (001) superlattice of anatase TiO₂ and GeO₂, stress-free: the number of planes of each changes", "a (001) superlattice of anatase TiO₂ and another oxide, with 5 and 1 planes of cations in turn, stress-free: that oxide changes"], "method": "Plane-wave PAW DFT in VASP 6.6.1 (a patched build, r10), at 0 K and without spin, in a neutral periodic cell, Ti₁₀Ge₂O₂₄. It has a cutoff of 600 eV, mostly the GW potentials, a correction for Pulay stress, and 16 k-points, moved a quarter of a step off Γ. The learned potential PET-MAD searched for distortions from 34 shaken starts, and PBEsol relaxed its lowest minimum. Each functional relaxed the atoms and the lattice itself, and went on downhill wherever a vibration at Γ was unstable, alone or with a strain, whose stiffness was taken from the learned potential. So only distortions with this cell's period were tried. Force constants are by central differences: along all 105 directions in PBEsol, and along the soft and polar ones (21 in r²SCAN+rVV10 and 20 in the LDA) in the others, with PBEsol's between the rest. Optical permittivities and Born charges are by perturbation theory, which VASP doesn't have for meta-GGAs. So each permittivity that is labelled r²SCAN+rVV10 has that functional's structure and forces, but PBEsol's optical part and Born charges on that structure. For fields of 1 MV/cm, the atoms are relaxed at fixed strain under the field's forces on their zero-field Born charges, with the symmetry that the field leaves. Gaps are on a finer mesh through Γ. A hybrid's is for the r²SCAN+rVV10 structure, as PBEsol's gap there plus the hybrid's change from it on a coarse mesh. The dielectric-dependent hybrid is PBE0 with its share of exact exchange set to 1 over PBEsol's mean optical permittivity there. In r²SCAN+rVV10 the force on an atom of Ge has a numerical ripple as it crosses the real-space grid. That was measured by sliding the whole crystal rigidly, at one k-point, and taken off the force constants, though some of it remains in the structure and in the values in a field. ", "definitions": "Permittivities are relative and at fixed strain, for one domain with classical ions at 0 K, and have no part from moving walls, hopping defects or carriers. a, b and c are the conventional axes of the ideal anatase structure, as this cell deforms them. Where it shears them, values along a, b and c are along the three perpendicular directions that lie nearest to them. A mean is a third of the trace. A numerical range is for every force constant being 0.1 eV/Å² stiffer or softer, and a permittivity is given as over a value where a direction that carries a dipole is too flat to resolve. The permittivity between two fields is the change in electric displacement over the change in field, each applied to the relaxed cell. An axis's soft mode is the lowest transverse vibration that gives at least a tenth of the ions' permittivity along it, or else the one that gives most. Where several give about a tenth, a slight change in the forces can change which that is. A negative frequency is an imaginary one. A polar distortion is one that allows a polarisation which the ions on their ideal sites wouldn't, and may be only a dopant's off-centring. Shifts are from the nearest ideal sites, less the anions' mean shift. Their polarisation has no part from the electrons, and includes that of the atoms that move around a dopant or vacancy, which isn't ferroelectricity. Space groups hold within 0.012 Å, and coordinations are Hoppe's effective ones. A cell's framework is the bonds of the cations on Ti's sites, up to 1.3 times each one's mean length. The cell counts as its phase while it keeps most of the ideal framework's bonds, gains few others, and keeps roughly its shape, so it may be tilted, distorted, or rebuilt around a dopant.", "known_errors": ["Against measurements, where the first method is judged by marks that were set beforehand. In these checks alone, a cell with any polar distortion counts as having a 1/ε of 0, since none of the measured crystals is ferroelectric.", "1/ε of rutile, anatase, SnO₂ and GeO₂ at room temperature, in r²SCAN+rVV10, PBEsol and the LDA: 7 values are off by a mean 27%, 31% and 21%, or with signs −23%, −31% and −19% (mark 20%). That misses.", "1/ε of rutile, titanates and BaZrO₃ under 50 K, in r²SCAN+rVV10, PBEsol and the LDA: 6 values are off by a mean 32%, 49% and 31%, or with signs −27%, −49% and −2.7% (mark 20%). That misses.", "1/ε between undoped oxides or their axes, in r²SCAN+rVV10, PBEsol and the LDA: 20 changes are off by 23%, 24% and 26% of their mean size (mark 50%); the sign is right in 20, 20 and 20 of 20 (mark 80%). That passes. Scored again afterwards, with each polar cell's own permittivity: 20 changes are off by 24%, 26% and 26% of their mean size; the sign is right in 20, 19 and 20 of 20.", "SrTiO₃'s permittivity between ±1 MV/cm at room temperature, from a fit that is probably extrapolated, and which of two directions in rutile a field lowers more, in r²SCAN+rVV10, PBEsol and the LDA: 1 value is off by 39%, 54% and 17%, or with signs 39%, 54% and 17% (mark 30%); the sign is right in 1, 1 and 1 of 1 (mark 100%). That misses.", "Undoped oxides' soft modes at room temperature, in r²SCAN+rVV10, PBEsol and the LDA: 11 values are off by a mean 17%, 27% and 15%, or with signs −14%, −27% and −9% (mark 15%). That misses.", "Undoped oxides' lattice constants at room temperature, in r²SCAN+rVV10, PBEsol and the LDA: 12 values are off by a mean 0.2%, 0.3% and 1.2%, or with signs −0.2%, −0.3% and −1.2% (mark 0.5%). That passes.", "Undoped oxides' optical permittivity, which for the first method is PBEsol's on its structure, in r²SCAN+rVV10, PBEsol and the LDA: 7 values are off by a mean 15%, 16% and 15%, or with signs 15%, 16% and 15% (mark 10%). That misses.", "Undoped oxides' gaps, mostly optical ones, in HSE06, the dielectric-dependent hybrid, r²SCAN+rVV10, PBEsol and the LDA: 18 values are off by a mean 8%, 6%, 29%, 42% and 40%, or with signs −2.6%, 3.0%, −29%, −42% and −40% (mark 10%); 11 changes are off by 38%, 20%, 38%, 48% and 43% of their mean size (mark 50%); the sign is right in 10, 11, 10, 9 and 10 of 11 (mark 80%). That passes.", "No superlattice has a check against measurements.", "A ferroelectric cell's permittivity is that of one frozen domain. So a dopant or strain that makes it more polar can lower it here, and yet raise it at room temperature, by bringing the Curie point nearer. No such permittivity has a check against measurements.", "A finer k-mesh moved a soft mode's force constant by up to 0.1 eV/Å² in rutile, anatase and SrTiO₃, which is about 3% of a permittivity of 100, and 30% of one of 1,000. Equivalent axes can differ by as much. Four cases were repeated whole on finer meshes, which moved their gaps by under 1%.", "In the first 63 repeats in Quantum ESPRESSO, with other potentials, PBEsol's 1/ε differed by a median 3%. Soft crystals differed more: KTaO₃'s permittivity was about 330 here and 2,500 there, and BaO's 109 and 75.", "The learned potential slightly favours polar forms. Of the first 135 cells that were searched again from another seed, two ended lower, by 1 and 4 meV per formula unit. "], "static_permittivity_normal_to_the_layers": {"r²SCAN+rVV10": 20.0, "PBEsol": 20.8, "LDA": 19.8}, "static_permittivity_along_a_b_c": {"r²SCAN+rVV10": [40.4, 40.4, 20.0], "PBEsol": [43.2, 43.2, 20.8], "LDA": [37.4, 37.4, 19.8]}, "mean_static_permittivity": {"r²SCAN+rVV10": 33.6, "PBEsol": 35.7, "LDA": 31.5}, "optical_permittivity_along_a_b_c": {"PBEsol on the r²SCAN+rVV10 structure": [6.36, 6.36, 5.96], "PBEsol": [6.34, 6.34, 5.96], "LDA": [6.35, 6.35, 5.94]}, "normal to the layers": {"static_permittivity's_numerical_range": {"r²SCAN+rVV10": [19.9, 20.1], "PBEsol": [20.7, 20.9], "LDA": [19.7, 19.9]}, "permittivity_between_fields_of_±1_MV_per_cm": {"r²SCAN+rVV10": 20.0, "PBEsol": 20.7, "LDA": 19.8}, "polarisation_gained_in_each_field_uC_per_cm2": {"r²SCAN+rVV10": [1.68, 1.68], "PBEsol": [1.75, 1.75], "LDA": [1.66, 1.66]}, "energy_stored_in_each_field_J_per_cm3": {"r²SCAN+rVV10": [0.84, 0.84], "PBEsol": [0.87, 0.87], "LDA": [0.83, 0.83]}}, "soft_mode_along_a_b_c_per_cm": {"r²SCAN+rVV10": [261, 261, 389], "PBEsol": [247, 247, 375], "LDA": [255, 255, 388]}, "its_share_of_the_ions'_permittivity": {"r²SCAN+rVV10": [0.54, 0.54, 0.92], "PBEsol": [0.55, 0.55, 0.49], "LDA": [0.5, 0.5, 0.22]}, "the_cell's_lowest_and_highest_optical_vibration_per_cm": {"PBEsol": [50, 819]}, "gap_eV": {"r²SCAN+rVV10": 2.37, "PBEsol": 2.02, "LDA": 1.98, "HSE06": 3.56, "dielectric-dependent hybrid": 3.46}, "dielectric-dependent_hybrid's_share_of_exact_exchange": 0.161, "space_group": {"r²SCAN+rVV10": "I-4m2", "PBEsol": "I-4m2", "LDA": "I-4m2"}, "a_b_c_A": {"r²SCAN+rVV10": [3.748, 3.748, 9.574], "PBEsol": [3.744, 3.744, 9.625], "LDA": [3.714, 3.714, 9.547]}, "angles_deg": {"r²SCAN+rVV10": [90.0, 90.0, 90.0], "PBEsol": [90.0, 90.0, 90.0], "LDA": [90.0, 90.0, 90.0]}, "volume_per_formula_unit_A3": {"r²SCAN+rVV10": 33.62, "PBEsol": 33.73, "LDA": 32.92}, "mean_polar_shift_of_Ti_along_a_b_c_A": {"r²SCAN+rVV10": [0.0, 0.0, 0.0], "PBEsol": [0.0, 0.0, 0.0], "LDA": [0.0, 0.0, 0.0]}, "what_explains_them_in_r²SCAN+rVV10": {"by_element": {"Ti": {"mean_bond_A": 1.942, "shortest_bond_A": 1.92, "coordination": 5.9, "largest_shift_A": 0.04, "mean_PBEsol_born_charge_along_a_b_c_e": [6.43, 6.43, 5.44]}, "Ge": {"mean_bond_A": 1.898, "shortest_bond_A": 1.878, "coordination": 6.0, "largest_shift_A": 0.0, "mean_PBEsol_born_charge_along_a_b_c_e": [4.26, 4.26, 4.77]}, "O": {"largest_shift_A": 0.11, "mean_PBEsol_born_charge_along_a_b_c_e": [-3.03, -3.03, -2.67]}}, "framework's_bonds": {"ideal": 72, "lost": 0, "new": 0}, "valence_edge": {"over_the_mean_potential_at_the_oxygen_cores_eV": 122.55, "elements'_shares": {"O": 0.94, "Ti": 0.06}}, "conduction_edge": {"over_the_mean_potential_at_the_oxygen_cores_eV": 124.93, "elements'_shares": {"Ti": 0.98}}}, "changes": {"from": "anatase TiO₂, stress-free", "1000 over the mean static permittivity": {"r²SCAN+rVV10": 8.8, "PBEsol": 8.7, "LDA": 9.3, "methods_agree_on_the_sign": "yes"}, "the gap, in eV": {"r²SCAN+rVV10": -0.18, "PBEsol": -0.12, "LDA": -0.13, "HSE06": -0.13, "dielectric-dependent hybrid": -0.04, "methods_agree_on_the_sign": "yes"}}, "r²SCAN+rVV10_structure": {"cell_A": [[3.748, 3.748, 0.0], [3.748, -3.748, 0.0], [-1.874, -1.874, -14.362]], "fractional_positions": {"Ti": "0.1672 0.7500 0.8344; 0.1653 0.5000 0.3307; 0.9994 0.2500 0.4989; 0.6672 0.2500 0.8344; 0.3333 0.0000 0.6667; 0.6653 0.0000 0.3307; 0.0013 0.0000 0.0027; 0.4994 0.7500 0.4989; 0.8333 0.5000 0.6667; 0.5013 0.5000 0.0027", "Ge": "0.3333 0.2500 0.1667; 0.8333 0.7500 0.1667", "O": "0.4319 0.5000 0.8638; 0.0978 0.7500 0.6957; 0.2363 0.7500 0.9726; 0.0962 0.5000 0.1924; 0.0688 0.2500 0.6377; 0.2348 0.5000 0.4696; 0.9319 0.0000 0.8638; 0.5978 0.2500 0.6957; 0.7363 0.2500 0.9726; 0.4027 0.0000 0.8054; 0.2640 0.0000 0.5280; 0.5962 0.0000 0.1924; 0.2680 0.2500 0.0359; 0.3987 0.2500 0.2974; 0.7348 0.0000 0.4696; 0.0704 0.0000 0.1409; 0.4304 0.7500 0.3607; 0.5688 0.7500 0.6377; 0.9027 0.5000 0.8054; 0.7640 0.5000 0.5280; 0.9304 0.2500 0.3607; 0.7680 0.7500 0.0359; 0.8987 0.7500 0.2974; 0.5704 0.5000 0.1409"}}, "run_times": ["a search with the learned potential PET-MAD, 3 runs (24 to 36 atoms): 45 to 75 s each on 16 vCPUs (AMD EPYC, Intel Xeon).", "PBEsol relaxation in VASP, 2 runs (36 atoms): 294 to 502 s each on 32 vCPUs (AMD EPYC, Intel Xeon).", "PBEsol forces on displaced atoms in VASP, 4 runs (36 atoms): 1,224 to 1,621 s each on 32 vCPUs (AMD EPYC, Intel Xeon).", "r²SCAN+rVV10 relaxation in VASP (36 atoms): 1,781 s on 32 vCPUs (AMD EPYC).", "PBEsol permittivity and Born charges by perturbation theory in VASP, 2 runs (36 atoms): 2,942 to 3,110 s each on 32 vCPUs (AMD EPYC, Intel Xeon).", "r²SCAN+rVV10 forces on displaced atoms in VASP, 7 runs (36 atoms): 576 to 1,154 s each on 32 vCPUs (AMD EPYC, Intel Xeon).", "r²SCAN+rVV10 forces on a crystal that slides across the grid in VASP, 4 runs (24 to 36 atoms): 154 to 1,312 s each on 16 vCPUs (AMD EPYC, Intel Xeon).", "r²SCAN+rVV10 relaxation under constant forces in VASP (36 atoms): 1,731 s on 32 vCPUs (AMD EPYC).", "r²SCAN+rVV10 levels on a fine mesh in VASP (36 atoms): 241 s on 32 vCPUs (AMD EPYC).", "PBEsol relaxation under constant forces in VASP (36 atoms): 401 s on 32 vCPUs (AMD EPYC).", "PBEsol levels on a fine mesh in VASP, 2 runs (36 atoms): 164 to 248 s each on 32 vCPUs (AMD EPYC, Intel Xeon).", "LDA relaxation in VASP (36 atoms): 583 s on 32 vCPUs (Intel Xeon).", "LDA forces on displaced atoms in VASP, 3 runs (36 atoms): 279 to 1,556 s each on 32 vCPUs (AMD EPYC, Intel Xeon).", "LDA permittivity and Born charges by perturbation theory in VASP (36 atoms): 2,505 s on 32 vCPUs (AMD EPYC).", "LDA relaxation under constant forces in VASP (36 atoms): 444 s on 32 vCPUs (AMD EPYC).", "LDA levels on a fine mesh in VASP (36 atoms): 153 s on 32 vCPUs (Intel Xeon).", "HSE06 single point in VASP, 3 runs (24 to 36 atoms): 485 to 1,819 s each on 32 vCPUs (AMD EPYC, Intel Xeon).", "dielectric-dependent hybrid single point in VASP (36 atoms): 1,806 s on 32 vCPUs (AMD EPYC).", "PBEsol relaxation in VASP, 4 runs (24 atoms): 164 to 215 s each on 16 vCPUs (AMD EPYC, Intel Xeon).", "PBEsol forces on displaced atoms in VASP, 2 runs (24 atoms): 558 to 584 s each on 16 vCPUs (AMD EPYC).", "r²SCAN+rVV10 relaxation in VASP, 4 runs (24 atoms): 640 to 1,412 s each on 16 vCPUs (AMD EPYC, Intel Xeon).", "PBEsol permittivity and Born charges by perturbation theory in VASP, 2 runs (24 atoms): 895 to 937 s each on 16 vCPUs (AMD EPYC).", "r²SCAN+rVV10 forces on displaced atoms in VASP, 3 runs (24 atoms): 676 to 924 s each on 16 vCPUs (AMD EPYC).", "LDA relaxation in VASP, 2 runs (24 atoms): 190 to 311 s each on 16 vCPUs (AMD EPYC, Intel Xeon).", "LDA forces on displaced atoms in VASP, 2 runs (24 atoms): 302 to 407 s each on 16 vCPUs (AMD EPYC).", "PBEsol levels on a fine mesh in VASP, 2 runs (24 atoms): 126 to 258 s each on 16 vCPUs (AMD EPYC, Intel Xeon)."]}